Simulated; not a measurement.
{"formula": "PdAlPaO6", "space_group": "P312", "property": "refractive index and optical absorption", "method": {"name": "r²SCAN by independent particles, moved to HSE06's gap, without excitons, local fields, phonons or spin–orbit coupling", "program": "dft", "known_error": "In our tests on 54 crystals with direct gaps over 1.2 eV, it missed the refractive index measured below the gap by 3% on average, while Abbe numbers were about a quarter too high, and absorption near the edge was often only half the measured."}, "notes": ["If p, d or f levels of Pa form a band edge, spin–orbit coupling mixes them, which can brighten a weak or forbidden transition, though not one that parity forbids. r²SCAN misplaces the f levels of Pa, so the transitions from or to them are unreliable.", "If this gap lies between the filled and the empty d levels of Pd, excitations within that shell can absorb light far below it.", "The onsets share the error of HSE06's gap. In our three tests on gaps that end in an empty f level, HSE06 without spin–orbit coupling lay 0 to 1.1 eV above the measured optical gap.", "Coordinates of k are in the reciprocal axes of the conventional cell.", "The remaining notes are on the crystal's structure and ground state.", "Few compounds of Pa have been made, so a missing competing phase is likelier than usual.", "Where empty 5f levels set the gap, that in r²SCAN can be far narrower than a hybrid functional's, and we haven't tested it against measurement."], "values": {"refractive_index_at_long_wavelengths": 2.35, "electronic_permittivity": 5.51, "refractive_index_at_589_nm": 2.46, "refractive_index_at_589_nm_by_polarisation": {"across c": 2.48, "along c": 2.42}, "birefringence_at_long_wavelengths": 0.055, "birefringence_at_589_nm": 0.068, "abbe_number": 15, "onset_of_direct_absorption_at_1_per_μm_eV": 3.44, "onset_above_band_gap_eV": 0.08, "onset_of_direct_absorption_at_10_per_μm_eV": 3.77, "direct_absorption_at_589_nm_per_μm": 0, "efficiency_of_an_ideal_solar_cell_0.5_μm_thick_by_direct_absorption_percent": 1.5}, "structure": {"cell": {"a": 5.01, "c": 4.754}, "sites": [["Pd", "1a", 0, 0, 0], ["Al", "1c", "1/3", "2/3", 0], ["Pa", "1f", "2/3", "1/3", 0.5], ["O", "6l", 0.0252, 0.3465, 0.2246]], "relaxed_in": "r²SCAN", "starting_structure": "a calculated one from the Alexandria database"}, "ground_state": {"method": "r²SCAN", "program": "dft", "energy_above_hull_meV_per_atom": 1, "magnetic_order": "none"}, "notes_on_the_results": {"notes": ["Every transition is moved up by 1.33 eV, which makes the least direct gap 3.37 eV, as in HSE06. That is also its band gap, to within 0.02 eV.", "The transition across r²SCAN's least direct gap, at a point near k = (0.33, 0.33, 0.32), is forbidden or nearly so: its Kane energy 2|p|²/m is under 0.01 eV. No transition at that point up to 3.0 eV higher has a mean Kane energy of 1 eV.", "The polarisations' onsets lie close together: their spread, from where one reaches 1 per μm to where all do, is 0.02 eV.", "Up to 10 eV, the mean ε₂, smoothed by 0.1 eV, has peaks of 4.1 at 4.2 eV, 8.8 at 5.1 eV, 5.3 at 7.0 eV and 4.4 at 7.8 eV."]}, "run_times": {"this_property": ["HSE06 single point with band energies (9 atoms, 96 k-points, bands at 5 k-points): 36 s on 16 vCPUs (Intel Xeon).", "r²SCAN single point with independent-particle optics (9 atoms, 6×6×6 k-mesh, 77 bands, k·p interpolation between the k-points): 31 s on 4 vCPUs (AMD EPYC).", "r²SCAN single point with independent-particle optics (9 atoms, 6×6×6 k-mesh, 1 k-point for the optics, 30 empty bands): 18 s on 4 vCPUs (Intel Xeon).", "Together these used 13 vCPU-minutes."]}}